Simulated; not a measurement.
{"formula": "Mg3TcN4", "space_group": "Pmn2_1", "property": "band gap", "method": {"name": "HSE06, without phonons or spin–orbit coupling", "program": "dft", "known_error": "In our one test on a magnet of a 4d or 5d metal HSE06's gap was about 2 eV wider than the measured one, and in 44 magnetic insulators of 3d metals it missed by 0.7 eV on average."}, "notes": ["The least direct gap is taken within one spin.", "HSE06's band edges were sought on its k-mesh, at points where the ground state's bands lie at or near their edges, and where its own levels pointed to a narrower gap. So a place that symmetry doesn't fix is usually taken from those bands, and is only rough.", "An atomic sphere holds only a third to three quarters of a 4d or 5d ion's spin.", "Coordinates of k are in the reciprocal axes of the conventional cell.", "The remaining notes are on the crystal's structure and ground state.", "r²SCAN can give a metal moments that are too large, or that the real one lacks, and can choose the wrong order."], "caution": "Some of these results are doubtful; see the notes after them.", "structure": {"cell": {"a": 6.708, "b": 5.8, "c": 5.246}, "sites": [["Mg", "2a", 0, 0.1566, 0], ["Mg", "4b", 0.2475, 0.3322, 0.4992], ["Tc", "2a", 0, 0.8289, 0.4916], ["N", "2a", 0, 0.1342, 0.5974], ["N", "2a", 0, 0.8218, 0.1404], ["N", "4b", 0.2304, 0.6801, 0.5981]], "relaxed_in": "r²SCAN", "starting_structure": "a calculated one from the Open Quantum Materials Database"}, "values": {"band_gap_eV": 1.03, "gap_type": "indirect", "valence_top_at": "near k = (0.33, 0.33, 0)", "conduction_bottom_at": "zone-boundary point k = (0.5, 0.5, 0.5)", "least_direct_gap_eV": 1.22, "least_direct_gap_at": "near k = (0.39, 0.39, 0)", "sizes_of_the_largest_moments_within_atomic_spheres_μB": {"Tc": 0.47}}, "ground_state": {"method": "r²SCAN", "program": "dft", "energy_above_hull_meV_per_atom": 3, "band_gap_eV": 0.0, "magnetic_order": "ferromagnetic"}, "notes_on_the_results": {"notes": ["Both edges belong to the majority spin.", "HSE06 can hold up moments and open a false gap in a compound of a 4d or 5d metal that is really a metal, as many ruthenates and molybdates are.", "The structure was relaxed as a metal's, since r²SCAN leaves it no gap."]}, "run_times": {"this_property": ["HSE06 single point with band energies, 2 runs (16 atoms, 90 k-points, spin-polarised): 66 s (bands at 11 k-points) and 1.8 min (bands at 13 k-points) on 16 vCPUs (AMD EPYC)."]}}